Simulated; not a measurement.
{"title": "CH₃* → CH₃(g), at a surface Ga atom on GaAs(110)", "sort": "desorption of a radical", "process": "epitaxy on GaAs from the vapour, or its doping, pretreatment or contamination", "equation": "CH₃* → CH₃(g)", "surface": "GaAs(110): unreconstructed, and the face of cleavage rather than the usual one of growth. It is clean but for the reacting site. The site is two bonded surface atoms (Ga and As), of which the first bears CH₃ and the second nothing. The step takes place at the first of those two atoms. In the equation, * marks a group on the surface.", "series": [{"series": "desorption of a radical, as the face changes (reaction: CH₃* → CH₃(g); crystal: GaAs; cover of the other sites: none; other atom's group: nothing)", "what_changes": "the face", "here": "(110), at a surface Ga atom"}, {"series": "desorption of a radical, as the reaction changes (crystal: GaAs; face: (110); cover of the other sites: none; other atom's group: nothing; at a surface Ga atom)", "what_changes": "the reaction", "here": "CH₃* → CH₃(g)"}, {"series": "desorption of a radical, as the crystal changes (reaction: CH₃* → CH₃(g); face: (110); cover of the other sites: none; other atom's group: nothing)", "what_changes": "the crystal", "here": "GaAs, at a surface Ga atom"}], "method": {"slab": "The slab has 5 atomic layers, and was built at the bulk's r²SCAN+rVV10 lattice constants. Its lowest layer is held, as is the underside's ending of H. The top's reconstruction and cover were chosen, and weren't tested against others. For this record DFT relaxed all but the 24 held atoms of the slab's 76 (Ga₃₀As₃₀CH₁₅), in a periodic cell of 11.98 by 11.30 Å at 90° (1.35 nm²) that is 25 Å high.", "dft": "Plane-wave PAW DFT in our DFT code, with a cutoff of 510 eV (around which the plane waves fade out), a 2×2 mesh of k-points shifted from Γ by 0.5 and 0.5 of a step, Gaussian smearing of 0.02 eV and a dipole correction. Each gas is one molecule in a box, at the same cutoff. Structures were converged on r²SCAN+rVV10's own forces, to 0.03 eV/Å unless a doubt says otherwise, by our optimiser, in which a learned potential only chooses the next point. Each energy is then a single point with a search for lower electronic states, magnetic ones included. The values in HSE06-D3(BJ), rev-vdW-DF2, RPBE and ωB97M-V are such single points on r²SCAN+rVV10's structures, and not those methods' own minima or saddles. RPBE has no dispersion term, so can put a state that dispersion binds, as it does a large adsorbed molecule, far too high.", "search": "Where a state's sites or forms were searched, that was done with the potential PET-MAD (PET-MAD-S 1.6, learned from r²SCAN without spin), with D3(BJ) added. DFT relaxed the lowest few, and its lowest is given, passing over any that were seen to have split or swapped atoms. A lower form may exist.", "warnings": "The optimiser's points go through the program's interface for dynamics, which can warn of a trajectory's energy whenever the search jumps to an unrelated structure. A real change of electronic state at a given structure shows against its single point, and is then listed as a doubt."}, "known_errors": ["Too few measurements were found to check this sort of step. Against the measured barrier to methyl's desorption from GaAs(001), whose face and coverage needn't be ours, r²SCAN+rVV10 was 0.37 eV too low (19% of its size). On the same structures the error was 0.26 eV (13%) in HSE06-D3(BJ), 0.36 eV (18%) in rev-vdW-DF2, 0.74 eV (38%) in RPBE.", "On our structures, mostly of non-metals, VASP's single points repeated 133 of r²SCAN+rVV10's barriers to 0.008 eV on average (1% of their mean size), and 159 reaction energies to 0.012 eV (1%). A finer k-mesh moved such values by under 0.01 eV on average (under 1%), and by 0.17 eV at most.", "Energies are electronic ones, extrapolated to no smearing, with no zero-point, thermal or entropy terms and no spin–orbit coupling. They hold for this slab and coverage, and the slab's size wasn't varied for this case."], "values": [{"quantity": "desorption energy", "definition": "The energy that it takes to break the Ga–C bond and carry the radical to the gas, with the surface relaxed before and after. No path between the two was calculated.", "eV": {"r²SCAN+rVV10": 1.35, "HSE06-D3(BJ)": 1.43, "rev-vdW-DF2": 1.41, "RPBE": 1.0}, "agreement": "The slab's 3 methods with dispersion agree on the sign, and span 0.08 eV, or 6% of r²SCAN+rVV10's value. RPBE, without dispersion, has the same sign as r²SCAN+rVV10."}], "states": {"about": "All of these are r²SCAN+rVV10's, unless a key names another method. An atom's number is its place in the cell, and a bonded neighbour is any atom within about 1.3 times the sum of the covalent radii, which at a saddle can be a mere contact. Atoms' moments are Hirshfeld's. A slab's gap and edges are those of the whole thin slab at its k-points, surface states and underside included, so they aren't the material's own. Those points omit Γ, so they can overstate even the slab's gap, and serve only to compare states. Where a molecule has no bound empty level, its LUMO is a state of its box. The dipole is the whole cell's, and is positive where its positive end is on top.", "each": [{"state": "the surface before", "formula": "Ga₃₀As₃₀CH₁₅", "forms_relaxed_by_dft": 2, "bonded_neighbours_Å": {"Ga5": "C73 1.96, As2 2.44, As17 2.49, As3 2.55", "C73": "H76 1.09, H74 1.09, H75 1.09, Ga5 1.96"}, "bader_charges_e": {"Ga5": 0.93, "C73": -0.4}, "moments_muB": {"cell": 1.0, "As3": 0.61}, "gap_eV": {"r²SCAN+rVV10": 0.59, "HSE06-D3(BJ)": 0.98}, "band_edges_from_the_vacuum_eV": {"r²SCAN+rVV10": {"highest_filled": -5.4, "lowest_empty": -4.81}, "HSE06-D3(BJ)": {"highest_filled": -5.58, "lowest_empty": -4.59}}, "dipole_e_Å": -0.09, "positions_Å": "As2 3.96 1.11 15.51; As3 7.91 1.46 15.13; Ga5 5.75 2.77 15.43; As17 5.99 4.09 13.33; C73 5.95 3.80 17.09; H74 5.10 4.46 17.23; H75 6.00 3.11 17.92; H76 6.86 4.41 17.06"}, {"state": "the surface after", "formula": "Ga₃₀As₃₀H₁₂", "forms_relaxed_by_dft": 2, "bonded_neighbours_Å": {"Ga5": "As17 2.41, As2 2.42, As3 2.42"}, "bader_charges_e": {"Ga5": 0.68}, "gap_eV": {"r²SCAN+rVV10": 1.73, "HSE06-D3(BJ)": 2.11}, "band_edges_from_the_vacuum_eV": {"r²SCAN+rVV10": {"highest_filled": -5.48, "lowest_empty": -3.75}, "HSE06-D3(BJ)": {"highest_filled": -5.66, "lowest_empty": -3.54}}, "dipole_e_Å": -0.12, "positions_Å": "As2 3.99 1.15 15.49; As3 7.98 1.15 15.49; Ga5 5.98 2.34 14.82; As17 5.99 4.17 13.25"}, {"state": "CH₃ in the gas", "formula": "CH₃", "bonded_neighbours_Å": {"C1": "H4 1.08, H3 1.08, H2 1.08"}, "bader_charges_e": {"C1": -0.1}, "moments_muB": {"molecule": 1.0, "C1": 0.82}, "homo_lumo_gap_eV": {"r²SCAN+rVV10": 3.84, "HSE06-D3(BJ)": 4.4}}]}, "run_times": ["relaxations with the learned potential PET-MAD and D3(BJ), 2 runs (72 to 76 atoms): 32 to 37 s each on 8 vCPUs (AMD EPYC, Intel Xeon).", "r²SCAN+rVV10 relaxation in our DFT code, with the learned potential PET-MAD choosing the steps, 4 runs (72 to 76 atoms): 54 to 2,184 s each on 16 vCPUs (AMD EPYC, AMD EPYC 9755, Intel Xeon Platinum 8175M).", "r²SCAN+rVV10 single point in our DFT code, with a search for lower electronic states, 4 runs (72 to 76 atoms): 103 to 355 s each on 16 vCPUs (AMD EPYC, Intel Xeon).", "rev-vdW-DF2 single point in our DFT code, with a search for lower electronic states, 2 runs (72 to 76 atoms): 115 to 451 s each on 16 vCPUs (Intel Xeon).", "RPBE single point in our DFT code, with a search for lower electronic states, 2 runs (72 to 76 atoms): 56 to 194 s each on 16 vCPUs (AMD EPYC, Intel Xeon).", "HSE06-D3(BJ) single point in our DFT code, with a search for lower electronic states (76 atoms): 393 s on 32 vCPUs (AMD EPYC).", "HSE06-D3(BJ) single point in our DFT code, with a search for lower electronic states (72 atoms): 862 s on 16 vCPUs (Intel Xeon).", "ωB97M-V single point in our DFT code, with a search for lower electronic states (72 atoms): 2,926 s on 16 vCPUs (AMD EPYC).", "r²SCAN+rVV10 relaxation of a molecule in our DFT code, with the learned potential PET-MAD choosing the steps (4 atoms): 38 s on 8 vCPUs (AMD EPYC).", "r²SCAN+rVV10 single point of a molecule in our DFT code, with a search for lower electronic states (4 atoms): 19 s on 8 vCPUs (AMD EPYC).", "rev-vdW-DF2 single point of a molecule in our DFT code, with a search for lower electronic states (4 atoms): 12 s on 8 vCPUs (AMD EPYC).", "RPBE single point of a molecule in our DFT code, with a search for lower electronic states (4 atoms): 8 s on 8 vCPUs (AMD EPYC).", "HSE06-D3(BJ) single point of a molecule in our DFT code, with a search for lower electronic states (4 atoms): 12 s on 8 vCPUs (AMD EPYC).", "ωB97M-V single point of a molecule in our DFT code, with a search for lower electronic states (4 atoms): 27 s on 8 vCPUs (AMD EPYC)."]}